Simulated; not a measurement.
{"formula": "C4H4Mn3O10P2", "space_group": "P-1", "property": "relaxed structure and formation energy", "method": {"name": "r²SCAN+U+rVV10 (U = 1.7 eV on Mn)", "program": "dft", "known_error": "On molecular and organic crystals with hydrogen in our tests, none with a Hubbard U, it put 14 formation energies 0.1 eV per atom below their measured enthalpies, and made volumes 5% too small, on average. Its competing phases and elements may have used one too. Put on one zero, their energies agreed within 0.13 meV per atom in nine of ten, but about one magnetic run in fifty ended in another state."}, "notes": ["The hull is built from a list of measured and predicted phases of these elements, in the same method. Most of those were relaxed by a learned potential and then loosely by DFT, which in a few left the potential's cell as it was.", "The energies of the metals with a U, and of O₂, F₂ and Cl₂, each have a shift that is fitted to measured formation enthalpies.", "An organic compound can lie far above the hull and still keep, since its bonds change only over high barriers.", "The groups are judged by their atoms' distances, and leave out bonds to metals.", "A label such as Mn1 counts that element's sites, in the structure's order.", "Our list of phases has no other structure of this formula, so none was compared.", "In our tests on oxides of divalent Mn or Ni, the gap in r²SCAN with a U was mostly too narrow, by up to 1.8 eV.", "r²SCAN+U+rVV10 can choose the wrong magnetic order, or give one to a crystal that really has none."], "caution": "Some of these results are doubtful; see the notes after them.", "structure": {"cell": {"a": 6.399, "b": 8.325, "c": 9.975, "alpha": 106.95, "beta": 96.44, "gamma": 101.45}, "sites": [["Mn", "2i", 0.0979, 0.3225, 0.4499], ["Mn", "2i", 0.1941, 0.9425, 0.8783], ["Mn", "2i", 0.3901, 0.1179, 0.6168], ["H", "2i", 0.0335, 0.3175, 0.9278], ["H", "2i", 0.1015, 0.5825, 0.1803], ["H", "2i", 0.4371, 0.6349, 0.847], ["H", "2i", 0.4652, 0.5035, 0.292], ["C", "2i", 0.1053, 0.7015, 0.154], ["C", "2i", 0.2309, 0.2743, 0.1665], ["C", "2i", 0.3185, 0.7577, 0.108], ["C", "2i", 0.4609, 0.3695, 0.2336], ["P", "2i", 0.0742, 0.8584, 0.3153], ["P", "2i", 0.4237, 0.7183, 0.6363], ["O", "2i", 0.0157, 0.0134, 0.2825], ["O", "2i", 0.0806, 0.3167, 0.2332], ["O", "2i", 0.1117, 0.2296, 0.6252], ["O", "2i", 0.1831, 0.1551, 0.0492], ["O", "2i", 0.202, 0.5955, 0.5612], ["O", "2i", 0.2872, 0.907, 0.4211], ["O", "2i", 0.3257, 0.827, 0.0119], ["O", "2i", 0.3926, 0.897, 0.7164], ["O", "2i", 0.4199, 0.2775, 0.4685], ["O", "2i", 0.4862, 0.7335, 0.1714]], "relaxed_in": "r²SCAN+U+rVV10 (U = 1.7 eV on Mn)", "before_relaxation": {"source": "a measured one from the Crystallography Open Database", "space_group": "P-1", "cell": {"a": 6.392, "b": 8.486, "c": 10.009, "alpha": 106.19, "beta": 96.43, "gamma": 101.44}, "sites": [["Mn", "2i", 0.1001, 0.3279, 0.4507], ["Mn", "2i", 0.2017, 0.9514, 0.8785], ["Mn", "2i", 0.3849, 0.1149, 0.6121], ["H", "2i", 0.0082, 0.3144, 0.9167], ["H", "2i", 0.1126, 0.5996, 0.1775], ["H", "2i", 0.4497, 0.6388, 0.8408], ["H", "2i", 0.4648, 0.4848, 0.2763], ["C", "2i", 0.1123, 0.7059, 0.159], ["C", "2i", 0.2315, 0.2703, 0.166], ["C", "2i", 0.3246, 0.7675, 0.1116], ["C", "2i", 0.4623, 0.3669, 0.2325], ["P", "2i", 0.0745, 0.8571, 0.3162], ["P", "2i", 0.4212, 0.716, 0.6353], ["O", "2i", 0.0074, 0.0035, 0.2796], ["O", "2i", 0.0809, 0.3093, 0.2336], ["O", "2i", 0.1066, 0.2299, 0.6216], ["O", "2i", 0.1863, 0.1559, 0.0507], ["O", "2i", 0.2029, 0.5935, 0.5603], ["O", "2i", 0.2891, 0.9105, 0.4201], ["O", "2i", 0.3261, 0.8362, 0.0156], ["O", "2i", 0.386, 0.8895, 0.7118], ["O", "2i", 0.4206, 0.2782, 0.4679], ["O", "2i", 0.4966, 0.7509, 0.1751]]}}, "values": {"formation_energy_eV_per_atom": -1.524, "energy_above_hull_meV_per_atom": 130, "band_gap_eV": 3.67, "gap_is_direct": false, "least_direct_gap_eV": 3.77, "density_g_per_cm3": 2.97, "volume_Å3_per_atom": 10.65, "magnetic_order": "ferrimagnetic", "kind_of_order_is_decided_in_this_method": false, "net_moment_μB_per_formula_unit": 5.0, "covalent_groups_of_non_metals_per_formula_unit": {"C2H2O5P": 2}, "dimensions_of_bonding": 3, "is_polar": false, "nearest_neighbours_Å": {"H–C": 1.09, "C–O": 1.25, "P–O": 1.52, "Mn–O": 2.06}, "neighbours": {"Mn1": "6 O (5 at 2.11 to 2.16 and 1 at 2.54 Å) [MnO₆ octahedron, uneven bonds, angles 69 to 107°]", "Mn2": "6 O at 2.06 to 2.64 Å [2 more O at 3.16 to 3.24 Å]", "Mn3": "6 O at 2.08 to 2.33 Å", "H1, H2, H3 and H4": "1 C at 1.09 Å", "C1 and C4": "2 H at 1.09 Å (110° apart), 1 C at 1.50 to 1.52 Å and 1 P at 1.81 to 1.82 Å (C–C–P 112 to 113°)", "C2 and C3": "2 O at 1.25 to 1.28 Å (120 to 122° apart) and 1 C at 1.50 to 1.52 Å", "P1 and P2": "3 O at 1.52 to 1.54 Å and 1 C at 1.81 to 1.82 Å", "O1": "1 P at 1.52 Å and 2 Mn at 2.14 and 2.54 Å", "O2": "1 C at 1.28 Å and 2 Mn at 2.14 and 2.38 Å", "O3, O5, O6, O8 and O9": "1 P at 1.53 to 1.54 Å and 2 Mn at 2.11 to 2.33 Å", "O4": "1 C at 1.25 Å and 2 Mn at 2.09 and 2.64 Å", "O7 and O10": "1 C at 1.26 Å and 1 Mn at 2.06 to 2.08 Å (C–O–Mn 119 to 153°)"}, "shortest_distances_of_other_pairs_Å": {"Mn–C": 2.86, "Mn–Mn": 3.23}, "lowest_mixture_of_other_formulas": [{"formula": "Mn3(PO4)2·4H2O", "space_group": "P2_1/c", "share_of_atoms": 0.466, "formation_energy_eV_per_atom": -1.787, "structure_is_by_analogy": true}, {"formula": "Mn6(PO4)4·H2O", "space_group": "Cc", "share_of_atoms": 0.36, "formation_energy_eV_per_atom": -2.279, "structure_is_from": "the Materials Project"}, {"formula": "C", "share_of_atoms": 0.174}], "energy_above_that_mixture_meV_per_atom": 130}, "measured": ["Measured at an unlisted temperature: a = 6.392 Å, b = 8.486 Å, c = 10.009 Å, α = 106.19°, β = 96.43° and γ = 101.44° (Stock et al., Journal of the Chemical Society, Dalton Transactions, 2000; COD 7010133). The relaxed volume is 2.6% smaller. In the measured cell, the relaxed fractional coordinates put every atom within 0.19 Å of its measured place.", "Measured: volume 10.93 Å³/atom (293 K, diffraction)."], "notes_on_the_results": {"notes": ["DFT reaches this structure both by itself and after a learned potential has taken the relaxation's first steps. No distortion of lower symmetry was looked for, except any that an order of spins or orbitals brings, so the crystal may be unstable against one.", "Through its 6 O, Mn1 shares edges with 3 Mn, and corners with 5 P. Through its 6 O, Mn2 shares edges with 2 Mn, and corners with 1 Mn (Mn–O–Mn 105°) and 2 P. Through its 6 O, Mn3 shares edges with 2 Mn, and corners with 1 Mn (Mn–O–Mn 105°) and 5 P. Through its 3 O, each P shares corners with 6 Mn. That count leaves out C.", "The formation energy is relative to Mn's fitted energy, H₂ molecules, graphite, black P (measured enthalpies usually start from red P or else from white P, which lies higher) and O₂'s fitted energy.", "The relaxed crystal is itself among the listed phases, and the Materials Project or the COD lists a sample in its space group.", "The magnetic order is undecided, since the lowest states are too close to rank with confidence.", "The gap depends on the order: in r²SCAN+U+rVV10 and on the same k-points, another state, with opposed spins and no net moment, has a gap that is 0.18 eV wider.", "Occupations of the d shells' natural orbitals, out of 1 for each spin, with U = 1.7 eV on Mn: Mn1, majority 1.00 × 3, 0.99 × 2 and minority 0.09, 0.07, 0.03, 0.02 × 2; Mn2, majority 1.00 × 2, 0.99 × 3 and minority 0.08, 0.05, 0.03 × 2, 0.02; Mn3, majority 1.00 × 3, 0.99 × 2 and minority 0.09, 0.07, 0.03, 0.02 × 2.", "The band gap is indirect, from the zone-boundary point k = (0.5, 0, −0.5) to the zone-boundary point k = (0, 0, 0.5). Both edges of the gap belong to the majority spin. The least direct gap within one spin lies at the zone-boundary point k = (0.5, 0, −0.5). Here k is in the reciprocal axes of the conventional cell."]}, "run_times": {"relaxation_and_ground_state": ["The learned potential PET-OMat, first guess at the structure, which DFT may not use (46 atoms): 18 s on 4 vCPUs (AMD EPYC).", "r²SCAN+U+rVV10 single point, 54 runs (spin-polarised): from 12 s (46 atoms, 24 k-points, light settings) to 76 s (92 atoms, 48 k-points) on 16 vCPUs (AMD EPYC), summing to 22 min.", "r²SCAN+U+rVV10 relaxation, 2 runs (46 atoms, spin-polarised): 29 s (12 k-points, 10 steps) and 39 s (16 k-points, 9 steps) on 16 vCPUs (AMD EPYC).", "r²SCAN+U+rVV10 single point with band energies, 2 runs (46 atoms, 96 k-points, spin-polarised): 1.8 min (bands at 44 k-points) and 2.1 min (bands at 117 k-points) on 16 vCPUs (AMD EPYC).", "Together these used 7.2 vCPU-hours."]}}